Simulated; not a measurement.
{"series": "on α-cristobalite SiO₂(101) with 4.9 single silanols per nm²: first AlL₃ binds at O–H and loses L as HL; and in this step the radical OH replaces the grafted group's L, which leaves as a radical", "what_changes": "the ligand L", "about": "These values are gathered from the members' own records, and the series may have further members that aren't given here. A pair of members is compared in the methods that have both. The methods disagree on it if two put it in opposite orders, each by more than any stated margin, and it's otherwise too close to tell if one is within that margin. Signs are counted likewise. A percentage is null where the mean size is within the margin. Agreement between methods doesn't show that they're right.", "quantities": [{"quantity": "the barrier from the lowest earlier minimum on the surface to the saddle, in eV", "methods_and_checks": [{"for": ["Cl"], "about": "Plane-wave PAW DFT on slabs in VASP 6.6.1, with no zero-point terms. A learned potential proposed the structures, r²SCAN+rVV10 converged them, and any other method is a single point on those. This sort of step hasn't been checked against measurements. Where 17 of our saddles' energies from the gas were set against experiments, mostly for small molecules on silicon and metals, r²SCAN+rVV10 was off by 0.38 eV on average (70% of their mean size), and too low in 16. On the same structures the error was 0.30 eV (55%) in rev-vdW-DF2, 0.28 eV (51%) in RPBE. These checks, and any counts of repeated searches, are from calculations in our DFT code, another code. On our DFT code's structures for 81 cases, VASP's barriers and energies differed from that code's by a mean 0.016 eV in r²SCAN+rVV10 (1.4% of their mean size), by 0.009 eV or less in HSE06-D3(BJ) and RPBE (under 1%), and by 0.031 eV in rev-vdW-DF2 (3%). In the 38 quickest of 64 cases that were repeated whole, r²SCAN+rVV10's values differed by a median 0.013 eV (1%). But three of those searches ended with another path or site, and had values up to fourfold, or 1.5 eV, apart. RPBE has no dispersion term, so can put a state that dispersion binds, as it does a large adsorbed molecule, far too high. The methods' agreement is therefore also counted without it."}, {"for": ["Me"], "about": "Plane-wave PAW DFT on slabs in VASP 6.6.1, with no zero-point terms. A learned potential proposed the structures, r²SCAN+rVV10 converged them, and any other method is a single point on those. This sort of step hasn't been checked against measurements. Where 17 of our saddles' energies from the gas were set against experiments, mostly for small molecules on silicon and metals, r²SCAN+rVV10 was off by 0.38 eV on average (70% of their mean size), and too low in 16. On the same structures the error was 0.30 eV (55%) in rev-vdW-DF2, 0.28 eV (51%) in RPBE. These checks, and any counts of repeated searches, are from calculations in our DFT code, another code. On our DFT code's structures for 81 cases, VASP's barriers and energies differed from that code's by a mean 0.016 eV in r²SCAN+rVV10 (1.4% of their mean size), by 0.009 eV or less in HSE06-D3(BJ) and RPBE (under 1%), and by 0.031 eV in rev-vdW-DF2 (3%). In the 38 quickest of 64 cases that were repeated whole, r²SCAN+rVV10's values differed by a median 0.013 eV (1%). But three of those searches ended with another path or site, and had values up to fourfold, or 1.5 eV, apart. RPBE has no dispersion term, so can put a state that dispersion binds, as it does a large adsorbed molecule, far too high. The methods' agreement is therefore also counted without it. A value “on a cluster” is a hybrid's on the slab, corrected to the named method on a cluster that is cut from it, and so isn't independent of that hybrid's."}], "members": [{"member": "Cl", "note": "Its own record lists a doubt.", "r²SCAN+rVV10": 0.22, "HSE06-D3(BJ)": 0.28, "rev-vdW-DF2": 0.26, "RPBE": 0.36}, {"member": "Me", "note": "Its own record lists a doubt.", "r²SCAN+rVV10": 0.12, "CCSD(T) on a cluster": 0.07, "HSE06-D3(BJ)": 0.1, "rev-vdW-DF2": 0.15, "RPBE": 0.09, "ωB97M-V on a cluster": 0.07}], "agreement": {"margin": 0.03, "all methods but RPBE and CCSD(T) on a cluster and ωB97M-V on a cluster": {"on_each_member's_sign": {"agree": 2, "disagree": 0}, "on_each_pair's_order": {"agree": 1, "disagree": 0}}, "all methods": {"on_each_member's_sign": {"agree": 2, "disagree": 0}, "on_each_pair's_order": {"agree": 1, "disagree": 0}}, "HSE06-D3(BJ) against r²SCAN+rVV10": {"on_each_member's_sign": {"agree": 2, "disagree": 0}, "on_each_pair's_order": {"agree": 1, "disagree": 0}, "mean_difference": 0.02, "mean_absolute_difference_as_percent_of_the_mean_size": 23.5, "mean_absolute_difference_in_changes_between_members_as_percent_of_their_mean_size": 80.0}, "rev-vdW-DF2 against r²SCAN+rVV10": {"on_each_member's_sign": {"agree": 2, "disagree": 0}, "on_each_pair's_order": {"agree": 1, "disagree": 0}, "mean_difference": 0.035, "mean_absolute_difference_as_percent_of_the_mean_size": 20.6, "mean_absolute_difference_in_changes_between_members_as_percent_of_their_mean_size": 10.0}, "RPBE against r²SCAN+rVV10": {"on_each_member's_sign": {"agree": 2, "disagree": 0}, "on_each_pair's_order": {"agree": 1, "disagree": 0}, "mean_difference": 0.055, "mean_absolute_difference_as_percent_of_the_mean_size": 50.0, "mean_absolute_difference_in_changes_between_members_as_percent_of_their_mean_size": 170.0}}}, {"quantity": "the largest rise on the whole way from the reactants to the products, any desorption included, in eV", "methods_and_checks": [{"for": ["Cl"], "about": "Plane-wave PAW DFT on slabs in VASP 6.6.1, with no zero-point terms. A learned potential proposed the structures, r²SCAN+rVV10 converged them, and any other method is a single point on those. This sort of step hasn't been checked against measurements. Where 17 of our saddles' energies from the gas were set against experiments, mostly for small molecules on silicon and metals, r²SCAN+rVV10 was off by 0.38 eV on average (70% of their mean size), and too low in 16. On the same structures the error was 0.30 eV (55%) in rev-vdW-DF2, 0.28 eV (51%) in RPBE. These checks, and any counts of repeated searches, are from calculations in our DFT code, another code. On our DFT code's structures for 81 cases, VASP's barriers and energies differed from that code's by a mean 0.016 eV in r²SCAN+rVV10 (1.4% of their mean size), by 0.009 eV or less in HSE06-D3(BJ) and RPBE (under 1%), and by 0.031 eV in rev-vdW-DF2 (3%). In the 38 quickest of 64 cases that were repeated whole, r²SCAN+rVV10's values differed by a median 0.013 eV (1%). But three of those searches ended with another path or site, and had values up to fourfold, or 1.5 eV, apart. RPBE has no dispersion term, so can put a state that dispersion binds, as it does a large adsorbed molecule, far too high. The methods' agreement is therefore also counted without it."}, {"for": ["Me"], "about": "Plane-wave PAW DFT on slabs in VASP 6.6.1, with no zero-point terms. A learned potential proposed the structures, r²SCAN+rVV10 converged them, and any other method is a single point on those. This sort of step hasn't been checked against measurements. Where 17 of our saddles' energies from the gas were set against experiments, mostly for small molecules on silicon and metals, r²SCAN+rVV10 was off by 0.38 eV on average (70% of their mean size), and too low in 16. On the same structures the error was 0.30 eV (55%) in rev-vdW-DF2, 0.28 eV (51%) in RPBE. These checks, and any counts of repeated searches, are from calculations in our DFT code, another code. On our DFT code's structures for 81 cases, VASP's barriers and energies differed from that code's by a mean 0.016 eV in r²SCAN+rVV10 (1.4% of their mean size), by 0.009 eV or less in HSE06-D3(BJ) and RPBE (under 1%), and by 0.031 eV in rev-vdW-DF2 (3%). In the 38 quickest of 64 cases that were repeated whole, r²SCAN+rVV10's values differed by a median 0.013 eV (1%). But three of those searches ended with another path or site, and had values up to fourfold, or 1.5 eV, apart. RPBE has no dispersion term, so can put a state that dispersion binds, as it does a large adsorbed molecule, far too high. The methods' agreement is therefore also counted without it. A value “on a cluster” is a hybrid's on the slab, corrected to the named method on a cluster that is cut from it, and so isn't independent of that hybrid's."}], "members": [{"member": "Cl", "note": "Its own record lists a doubt.", "r²SCAN+rVV10": 0.55, "HSE06-D3(BJ)": 0.44, "rev-vdW-DF2": 0.66, "RPBE": 0.36}, {"member": "Me", "note": "Its own record lists a doubt.", "r²SCAN+rVV10": 0.21, "CCSD(T) on a cluster": 0.2, "HSE06-D3(BJ)": 0.22, "rev-vdW-DF2": 0.21, "RPBE": 0.09, "ωB97M-V on a cluster": 0.22}], "agreement": {"margin": 0.03, "all methods but RPBE and CCSD(T) on a cluster and ωB97M-V on a cluster": {"on_each_member's_sign": {"agree": 2, "disagree": 0}, "on_each_pair's_order": {"agree": 1, "disagree": 0}}, "all methods": {"on_each_member's_sign": {"agree": 2, "disagree": 0}, "on_each_pair's_order": {"agree": 1, "disagree": 0}}, "HSE06-D3(BJ) against r²SCAN+rVV10": {"on_each_member's_sign": {"agree": 2, "disagree": 0}, "on_each_pair's_order": {"agree": 1, "disagree": 0}, "mean_difference": -0.05, "mean_absolute_difference_as_percent_of_the_mean_size": 15.8, "mean_absolute_difference_in_changes_between_members_as_percent_of_their_mean_size": 35.3}, "rev-vdW-DF2 against r²SCAN+rVV10": {"on_each_member's_sign": {"agree": 2, "disagree": 0}, "on_each_pair's_order": {"agree": 1, "disagree": 0}, "mean_difference": 0.055, "mean_absolute_difference_as_percent_of_the_mean_size": 14.5, "mean_absolute_difference_in_changes_between_members_as_percent_of_their_mean_size": 32.4}, "RPBE against r²SCAN+rVV10": {"on_each_member's_sign": {"agree": 2, "disagree": 0}, "on_each_pair's_order": {"agree": 1, "disagree": 0}, "mean_difference": -0.155, "mean_absolute_difference_as_percent_of_the_mean_size": 40.8, "mean_absolute_difference_in_changes_between_members_as_percent_of_their_mean_size": 20.6}}}, {"quantity": "the saddle's energy from the gas, in eV", "methods_and_checks": [{"for": ["Cl"], "about": "Plane-wave PAW DFT on slabs in VASP 6.6.1, with no zero-point terms. A learned potential proposed the structures, r²SCAN+rVV10 converged them, and any other method is a single point on those. This sort of step hasn't been checked against measurements. Where 17 of our saddles' energies from the gas were set against experiments, mostly for small molecules on silicon and metals, r²SCAN+rVV10 was off by 0.38 eV on average (70% of their mean size), and too low in 16. On the same structures the error was 0.30 eV (55%) in rev-vdW-DF2, 0.28 eV (51%) in RPBE. These checks, and any counts of repeated searches, are from calculations in our DFT code, another code. On our DFT code's structures for 81 cases, VASP's barriers and energies differed from that code's by a mean 0.016 eV in r²SCAN+rVV10 (1.4% of their mean size), by 0.009 eV or less in HSE06-D3(BJ) and RPBE (under 1%), and by 0.031 eV in rev-vdW-DF2 (3%). In the 38 quickest of 64 cases that were repeated whole, r²SCAN+rVV10's values differed by a median 0.013 eV (1%). But three of those searches ended with another path or site, and had values up to fourfold, or 1.5 eV, apart. RPBE has no dispersion term, so can put a state that dispersion binds, as it does a large adsorbed molecule, far too high. The methods' agreement is therefore also counted without it."}, {"for": ["Me"], "about": "Plane-wave PAW DFT on slabs in VASP 6.6.1, with no zero-point terms. A learned potential proposed the structures, r²SCAN+rVV10 converged them, and any other method is a single point on those. This sort of step hasn't been checked against measurements. Where 17 of our saddles' energies from the gas were set against experiments, mostly for small molecules on silicon and metals, r²SCAN+rVV10 was off by 0.38 eV on average (70% of their mean size), and too low in 16. On the same structures the error was 0.30 eV (55%) in rev-vdW-DF2, 0.28 eV (51%) in RPBE. These checks, and any counts of repeated searches, are from calculations in our DFT code, another code. On our DFT code's structures for 81 cases, VASP's barriers and energies differed from that code's by a mean 0.016 eV in r²SCAN+rVV10 (1.4% of their mean size), by 0.009 eV or less in HSE06-D3(BJ) and RPBE (under 1%), and by 0.031 eV in rev-vdW-DF2 (3%). In the 38 quickest of 64 cases that were repeated whole, r²SCAN+rVV10's values differed by a median 0.013 eV (1%). But three of those searches ended with another path or site, and had values up to fourfold, or 1.5 eV, apart. RPBE has no dispersion term, so can put a state that dispersion binds, as it does a large adsorbed molecule, far too high. The methods' agreement is therefore also counted without it. A value “on a cluster” is a hybrid's on the slab, corrected to the named method on a cluster that is cut from it, and so isn't independent of that hybrid's."}], "members": [{"member": "Cl", "note": "Its own record lists a doubt.", "r²SCAN+rVV10": -0.89, "HSE06-D3(BJ)": -0.69, "rev-vdW-DF2": -1.1, "RPBE": -0.61}, {"member": "Me", "note": "Its own record lists a doubt.", "r²SCAN+rVV10": -2.16, "CCSD(T) on a cluster": -1.99, "HSE06-D3(BJ)": -2.02, "rev-vdW-DF2": -2.22, "RPBE": -2.06, "ωB97M-V on a cluster": -1.98}], "agreement": {"margin": 0.03, "all methods but RPBE and CCSD(T) on a cluster and ωB97M-V on a cluster": {"on_each_member's_sign": {"agree": 2, "disagree": 0}, "on_each_pair's_order": {"agree": 1, "disagree": 0}}, "all methods": {"on_each_member's_sign": {"agree": 2, "disagree": 0}, "on_each_pair's_order": {"agree": 1, "disagree": 0}}, "HSE06-D3(BJ) against r²SCAN+rVV10": {"on_each_member's_sign": {"agree": 2, "disagree": 0}, "on_each_pair's_order": {"agree": 1, "disagree": 0}, "mean_difference": 0.17, "mean_absolute_difference_as_percent_of_the_mean_size": 11.1, "mean_absolute_difference_in_changes_between_members_as_percent_of_their_mean_size": 4.7}, "rev-vdW-DF2 against r²SCAN+rVV10": {"on_each_member's_sign": {"agree": 2, "disagree": 0}, "on_each_pair's_order": {"agree": 1, "disagree": 0}, "mean_difference": -0.135, "mean_absolute_difference_as_percent_of_the_mean_size": 8.9, "mean_absolute_difference_in_changes_between_members_as_percent_of_their_mean_size": 11.8}, "RPBE against r²SCAN+rVV10": {"on_each_member's_sign": {"agree": 2, "disagree": 0}, "on_each_pair's_order": {"agree": 1, "disagree": 0}, "mean_difference": 0.19, "mean_absolute_difference_as_percent_of_the_mean_size": 12.5, "mean_absolute_difference_in_changes_between_members_as_percent_of_their_mean_size": 14.2}}}, {"quantity": "the adsorption energy, in eV", "methods_and_checks": [{"for": ["Cl"], "about": "Plane-wave PAW DFT on slabs in VASP 6.6.1, with no zero-point terms. A learned potential proposed the structures, r²SCAN+rVV10 converged them, and any other method is a single point on those. This sort of step hasn't been checked against measurements. Where 17 of our saddles' energies from the gas were set against experiments, mostly for small molecules on silicon and metals, r²SCAN+rVV10 was off by 0.38 eV on average (70% of their mean size), and too low in 16. On the same structures the error was 0.30 eV (55%) in rev-vdW-DF2, 0.28 eV (51%) in RPBE. These checks, and any counts of repeated searches, are from calculations in our DFT code, another code. On our DFT code's structures for 81 cases, VASP's barriers and energies differed from that code's by a mean 0.016 eV in r²SCAN+rVV10 (1.4% of their mean size), by 0.009 eV or less in HSE06-D3(BJ) and RPBE (under 1%), and by 0.031 eV in rev-vdW-DF2 (3%). In the 38 quickest of 64 cases that were repeated whole, r²SCAN+rVV10's values differed by a median 0.013 eV (1%). But three of those searches ended with another path or site, and had values up to fourfold, or 1.5 eV, apart. RPBE has no dispersion term, so can put a state that dispersion binds, as it does a large adsorbed molecule, far too high. The methods' agreement is therefore also counted without it."}, {"for": ["Me"], "about": "Plane-wave PAW DFT on slabs in VASP 6.6.1, with no zero-point terms. A learned potential proposed the structures, r²SCAN+rVV10 converged them, and any other method is a single point on those. This sort of step hasn't been checked against measurements. Where 17 of our saddles' energies from the gas were set against experiments, mostly for small molecules on silicon and metals, r²SCAN+rVV10 was off by 0.38 eV on average (70% of their mean size), and too low in 16. On the same structures the error was 0.30 eV (55%) in rev-vdW-DF2, 0.28 eV (51%) in RPBE. These checks, and any counts of repeated searches, are from calculations in our DFT code, another code. On our DFT code's structures for 81 cases, VASP's barriers and energies differed from that code's by a mean 0.016 eV in r²SCAN+rVV10 (1.4% of their mean size), by 0.009 eV or less in HSE06-D3(BJ) and RPBE (under 1%), and by 0.031 eV in rev-vdW-DF2 (3%). In the 38 quickest of 64 cases that were repeated whole, r²SCAN+rVV10's values differed by a median 0.013 eV (1%). But three of those searches ended with another path or site, and had values up to fourfold, or 1.5 eV, apart. RPBE has no dispersion term, so can put a state that dispersion binds, as it does a large adsorbed molecule, far too high. The methods' agreement is therefore also counted without it. A value “on a cluster” is a hybrid's on the slab, corrected to the named method on a cluster that is cut from it, and so isn't independent of that hybrid's."}], "members": [{"member": "Cl", "note": "Its own record lists a doubt. In its adsorbed state the surface is already a radical, so the gas has begun to react.", "r²SCAN+rVV10": -1.11, "HSE06-D3(BJ)": -0.96, "rev-vdW-DF2": -1.37, "RPBE": -0.96}, {"member": "Me", "note": "Its own record lists a doubt. In its adsorbed state the surface is already a radical, so the gas has begun to react.", "r²SCAN+rVV10": -2.29, "CCSD(T) on a cluster": -2.05, "HSE06-D3(BJ)": -2.13, "rev-vdW-DF2": -2.37, "RPBE": -2.15, "ωB97M-V on a cluster": -2.05}], "agreement": {"margin": 0.03, "all methods but RPBE and CCSD(T) on a cluster and ωB97M-V on a cluster": {"on_each_member's_sign": {"agree": 2, "disagree": 0}, "on_each_pair's_order": {"agree": 1, "disagree": 0}}, "all methods": {"on_each_member's_sign": {"agree": 2, "disagree": 0}, "on_each_pair's_order": {"agree": 1, "disagree": 0}}, "HSE06-D3(BJ) against r²SCAN+rVV10": {"on_each_member's_sign": {"agree": 2, "disagree": 0}, "on_each_pair's_order": {"agree": 1, "disagree": 0}, "mean_difference": 0.155, "mean_absolute_difference_as_percent_of_the_mean_size": 9.1, "mean_absolute_difference_in_changes_between_members_as_percent_of_their_mean_size": 0.8}, "rev-vdW-DF2 against r²SCAN+rVV10": {"on_each_member's_sign": {"agree": 2, "disagree": 0}, "on_each_pair's_order": {"agree": 1, "disagree": 0}, "mean_difference": -0.17, "mean_absolute_difference_as_percent_of_the_mean_size": 10.0, "mean_absolute_difference_in_changes_between_members_as_percent_of_their_mean_size": 15.3}, "RPBE against r²SCAN+rVV10": {"on_each_member's_sign": {"agree": 2, "disagree": 0}, "on_each_pair's_order": {"agree": 1, "disagree": 0}, "mean_difference": 0.145, "mean_absolute_difference_as_percent_of_the_mean_size": 8.5, "mean_absolute_difference_in_changes_between_members_as_percent_of_their_mean_size": 0.8}}}, {"quantity": "the reaction energy, in eV", "methods_and_checks": [{"for": ["Cl"], "about": "Plane-wave PAW DFT on slabs in VASP 6.6.1, with no zero-point terms. A learned potential proposed the structures, r²SCAN+rVV10 converged them, and any other method is a single point on those. This sort of step hasn't been checked against measurements. Where 17 of our saddles' energies from the gas were set against experiments, mostly for small molecules on silicon and metals, r²SCAN+rVV10 was off by 0.38 eV on average (70% of their mean size), and too low in 16. On the same structures the error was 0.30 eV (55%) in rev-vdW-DF2, 0.28 eV (51%) in RPBE. These checks, and any counts of repeated searches, are from calculations in our DFT code, another code. On our DFT code's structures for 81 cases, VASP's barriers and energies differed from that code's by a mean 0.016 eV in r²SCAN+rVV10 (1.4% of their mean size), by 0.009 eV or less in HSE06-D3(BJ) and RPBE (under 1%), and by 0.031 eV in rev-vdW-DF2 (3%). In the 38 quickest of 64 cases that were repeated whole, r²SCAN+rVV10's values differed by a median 0.013 eV (1%). But three of those searches ended with another path or site, and had values up to fourfold, or 1.5 eV, apart. RPBE has no dispersion term, so can put a state that dispersion binds, as it does a large adsorbed molecule, far too high. The methods' agreement is therefore also counted without it."}, {"for": ["Me"], "about": "Plane-wave PAW DFT on slabs in VASP 6.6.1, with no zero-point terms. A learned potential proposed the structures, r²SCAN+rVV10 converged them, and any other method is a single point on those. This sort of step hasn't been checked against measurements. Where 17 of our saddles' energies from the gas were set against experiments, mostly for small molecules on silicon and metals, r²SCAN+rVV10 was off by 0.38 eV on average (70% of their mean size), and too low in 16. On the same structures the error was 0.30 eV (55%) in rev-vdW-DF2, 0.28 eV (51%) in RPBE. These checks, and any counts of repeated searches, are from calculations in our DFT code, another code. On our DFT code's structures for 81 cases, VASP's barriers and energies differed from that code's by a mean 0.016 eV in r²SCAN+rVV10 (1.4% of their mean size), by 0.009 eV or less in HSE06-D3(BJ) and RPBE (under 1%), and by 0.031 eV in rev-vdW-DF2 (3%). In the 38 quickest of 64 cases that were repeated whole, r²SCAN+rVV10's values differed by a median 0.013 eV (1%). But three of those searches ended with another path or site, and had values up to fourfold, or 1.5 eV, apart. RPBE has no dispersion term, so can put a state that dispersion binds, as it does a large adsorbed molecule, far too high. The methods' agreement is therefore also counted without it. A value “on a cluster” is a hybrid's on the slab, corrected to the named method on a cluster that is cut from it, and so isn't independent of that hybrid's."}], "members": [{"member": "Cl", "note": "Its own record lists a doubt.", "r²SCAN+rVV10": -0.56, "HSE06-D3(BJ)": -0.52, "rev-vdW-DF2": -0.7, "RPBE": -0.64}, {"member": "Me", "note": "Its own record lists a doubt.", "r²SCAN+rVV10": -2.49, "HSE06-D3(BJ)": -2.29, "rev-vdW-DF2": -2.47, "RPBE": -2.38}], "agreement": {"margin": 0.03, "all methods but RPBE": {"on_each_member's_sign": {"agree": 2, "disagree": 0}, "on_each_pair's_order": {"agree": 1, "disagree": 0}}, "all methods": {"on_each_member's_sign": {"agree": 2, "disagree": 0}, "on_each_pair's_order": {"agree": 1, "disagree": 0}}, "HSE06-D3(BJ) against r²SCAN+rVV10": {"on_each_member's_sign": {"agree": 2, "disagree": 0}, "on_each_pair's_order": {"agree": 1, "disagree": 0}, "mean_difference": 0.12, "mean_absolute_difference_as_percent_of_the_mean_size": 7.9, "mean_absolute_difference_in_changes_between_members_as_percent_of_their_mean_size": 8.3}, "rev-vdW-DF2 against r²SCAN+rVV10": {"on_each_member's_sign": {"agree": 2, "disagree": 0}, "on_each_pair's_order": {"agree": 1, "disagree": 0}, "mean_difference": -0.06, "mean_absolute_difference_as_percent_of_the_mean_size": 5.2, "mean_absolute_difference_in_changes_between_members_as_percent_of_their_mean_size": 8.3}, "RPBE against r²SCAN+rVV10": {"on_each_member's_sign": {"agree": 2, "disagree": 0}, "on_each_pair's_order": {"agree": 1, "disagree": 0}, "mean_difference": 0.015, "mean_absolute_difference_as_percent_of_the_mean_size": 6.2, "mean_absolute_difference_in_changes_between_members_as_percent_of_their_mean_size": 9.8}}}]}